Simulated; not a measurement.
{"formula": "YbAl2", "space_group": "Fd-3m", "property": "relaxed structure and ground state", "method": {"name": "r²SCAN0", "program": "dft", "in_general": "The crystal is relaxed with density functional theory in a plane-wave PAW code, using r²SCAN0, a hybrid of r²SCAN with a quarter of exact exchange, with spin. DFT starts from a learned potential's guess (PET-MAD or PET-OMat) where that lies near the starting structure, and from the starting structure too where the guess goes far. A few collinear magnetic orders are tried wherever a moment survives, and the relaxation keeps the starting symmetry unless such an order lowers it. All this is at 0 K, for perfectly ordered crystals, without zero-point energy, spin–orbit coupling, a Hubbard U or long-range dispersion forces. Here r²SCAN relaxes each crystal first and searches its magnetic orders. r²SCAN0 then relaxes it again on a coarser k-mesh, and its energy is corrected to the usual mesh by the change that r²SCAN shows between the two. In HSE06, where we tested it, that leaves an error of about 2 meV per atom in an insulator, and up to 20 in a metal. Where both functionals give a crystal no moments and a gap of over 0.15 eV, and r²SCAN shows that the coarser mesh displaces its structure, that is corrected in the same way."}, "notes": ["Yb's 4f electrons are in the valence. Functionals often place such levels poorly, and we haven't tested r²SCAN0 on them.", "r²SCAN0 began from r²SCAN's result, and ran on a coarser k-mesh. Its energy is corrected to the usual mesh by the change that r²SCAN shows between the two, which in a metal leaves it uncertain by 5 to 20 meV per atom."], "structure": {"origin_choice": 2, "cell": {"a": 7.935}, "sites": [["Yb", "8a", 0.125, 0.125, 0.125], ["Al", "16d", 0.5, 0.5, 0.5]], "relaxed_in": "r²SCAN0", "starting_structure": "a calculated one from the Materials Project", "before_relaxation": {"space_group": "Fd-3m", "origin_choice": 2, "cell": {"a": 7.973}, "sites": [["Yb", "8a", 0.125, 0.125, 0.125], ["Al", "16d", 0.5, 0.5, 0.5]]}}, "values": {"volume_Å3_per_atom": 20.82, "density_g_per_cm3": 6.04, "formation_energy_eV_per_atom": -0.414, "band_gap_eV": 0.0, "magnetic_order": "none"}, "notes_on_the_results": {"notes": ["Relaxed YbAl₂: space group Fd-3m, 6 atoms in the primitive cell, 20.82 Å³ per atom, 6.04 g/cm³", "Neighbours: Yb has 12 Al at 3.29 Å and 4 Yb at 3.44 Å. Al has 6 Al at 2.81 Å and 6 Yb at 3.29 Å [icosahedron].", "Formation energy: −0.414 eV per atom, from fcc Yb (space group Fm-3m) and fcc Al (space group Fm-3m).", "Magnetism: no moments. No lower state with moments came from a search in r²SCAN.", "r²SCAN had relaxed the crystal to 19.97 Å³ per atom.", "Band gap (r²SCAN0): none, so it is a metal."]}, "run_times": {"this_calculation": ["r²SCAN single point, 11 runs (6 atoms): from 3 s (7×7×7 k-mesh, light settings) to 17 s (4×4×4 k-mesh, spin-polarised) on 4 vCPUs, summing to 92 s.", "r²SCAN single point, 3 runs (12 atoms, spin-polarised, light settings): from 12 s (256 k-points) to 22 s (216 k-points) on 16 vCPUs (AMD EPYC), summing to 48 s.", "r²SCAN relaxation (6 atoms, 7×7×7 k-mesh, 5 steps): 16 s on 4 vCPUs (AMD EPYC).", "r²SCAN0 relaxation (6 atoms, 5×5×5 k-mesh, 4 steps): 77 s on 16 vCPUs (AMD EPYC).", "Together these used 41 vCPU-minutes."]}}